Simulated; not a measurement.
{"formula": "MgInF6", "space_group": "Fm-3m", "property": "relaxed structure and formation energy", "method": {"name": "r²SCAN", "program": "dft", "known_error": "On oxides and halides in our tests, it missed measured formation enthalpies by 0.07 eV per atom and volumes by 1% on average. Its competing phases and elements may have used any of our builds. Put on one zero, their energies agreed within 0.13 meV per atom in nine of ten, but about one magnetic run in fifty ended in another state."}, "notes": ["A learned potential took the relaxation's first steps, and DFT finished it. No distortion of lower symmetry was looked for, except any that an order of spins or orbitals brings, so the crystal may be unstable against one.", "The hull is built from a list of measured and predicted phases of these elements, in the same method. Most of those were relaxed by a learned potential and then loosely by DFT, which in a few left the potential's cell as it was.", "The states at the Fermi level are averaged over about 0.1 eV.", "The formation energy is relative to hcp Mg, tetragonal In and F₂ molecules.", "Our list of phases has no other structure of this formula, so none was compared.", "r²SCAN can give a metal moments that are too large, or that the real one lacks, and can choose the wrong order."], "caution": "Some of these results are doubtful; see the notes after them.", "structure": {"cell": {"a": 8.061}, "sites": [["Mg", "4a", 0, 0, 0], ["In", "4b", 0.5, 0.5, 0.5], ["F", "24e", 0.2433, 0, 0]], "relaxed_in": "r²SCAN", "before_relaxation": {"source": "a calculated one from the Alexandria database", "space_group": "Fm-3m", "cell": {"a": 8.172}, "sites": [["Mg", "4a", 0, 0, 0], ["In", "4b", 0.5, 0.5, 0.5], ["F", "24e", 0.2434, 0, 0]]}}, "values": {"formation_energy_eV_per_atom": -2.679, "energy_above_hull_meV_per_atom": 167, "cohesive_energy_eV_per_atom": 3.85, "band_gap_eV": 0.0, "states_at_fermi_level_per_eV_per_atom": 0.8, "unenhanced_sommerfeld_coefficient_mJ_per_K2_per_mol_of_atoms": 1.89, "density_g_per_cm3": 3.21, "volume_Å3_per_atom": 16.37, "magnetic_order": "ferromagnetic", "kind_of_order_is_decided_in_this_method": true, "net_moment_μB_per_formula_unit": 1.0, "dimensions_of_bonding": 3, "is_polar": false, "nearest_neighbours_Å": {"Mg–F": 1.96, "In–F": 2.07}, "neighbours": {"Mg": "6 F at 1.96 Å [MgF₆ octahedron]", "In": "6 F at 2.07 Å [InF₆ octahedron]", "F": "1 Mg at 1.96 Å and 1 In at 2.07 Å"}, "lowest_mixture_of_other_formulas": [{"formula": "InF3", "space_group": "R-3c", "share_of_atoms": 0.5, "formation_energy_eV_per_atom": -2.804, "structure_is_from": "the Materials Project"}, {"formula": "MgF2", "space_group": "P4_2/mnm", "share_of_atoms": 0.375, "formation_energy_eV_per_atom": -3.835, "structure_is_from": "the Materials Project"}, {"formula": "F2", "space_group": "C2/c", "share_of_atoms": 0.125, "formation_energy_eV_per_atom": -0.048, "structure_is_from": "the Materials Project"}], "energy_above_that_mixture_meV_per_atom": 167}, "notes_on_the_results": {"notes": ["Through its 6 F, Mg shares corners with 6 In. Through its 6 F, In shares corners with 6 Mg.", "The crystal's carriers and moments are those of holes in its anions' p bands. A functional without exact exchange spreads such holes too far, and so can a hybrid on the same symmetric structure. A real crystal would probably trap them, on single anions or in bonds between two, and not be a magnetic metal."]}, "run_times": {"relaxation_and_ground_state": ["The learned potential PET-MAD, first guess at the structure, which DFT may not use (8 atoms): 11 s on 4 vCPUs (AMD EPYC).", "r²SCAN single point, 11 runs: from 4 s (8 atoms, 6×6×6 k-mesh, light settings) to 18 s (16 atoms, 108 k-points, spin-polarised, light settings) on 4 vCPUs (AMD EPYC), summing to 1.9 min.", "r²SCAN single point (16 atoms, 108 k-points, spin-polarised, light settings): 9 s on 16 vCPUs (AMD EPYC).", "r²SCAN relaxation (8 atoms, 7×7×7 k-mesh, spin-polarised, 4 steps): 7 s on 16 vCPUs (AMD EPYC).", "r²SCAN single point with band energies (8 atoms, 9×9×9 k-mesh, bands at 72 k-points, spin-polarised): 9 s on 16 vCPUs (AMD EPYC).", "r²SCAN single point with band energies (8 atoms, 9×9×9 k-mesh, bands at 2 k-points, spin-polarised): 10 s on 4 vCPUs (AMD EPYC).", "Together these used 15 vCPU-minutes."]}}